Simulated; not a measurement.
{"film": "amorphous In–Ga–Zn oxide (In:Ga:Zn = 1:1:4)", "defect": "an oxygen vacancy", "method": "Plane-wave PAW DFT in VASP 6.6.1, with the potentials In_d, Ga_d_GW, Zn, O and H, at 450 eV, in a periodic amorphous cell of about 72 metal atoms, made self-consistent at the one k-point (¼, ¼, ¼). Each run begins with a rough one in PBEsol, which in a charged cell gives a BRMIX warning, as it starts from neutral atoms. Every run is a single point at a structure that r²SCAN relaxed in our DFT code, in a cell that a learned potential had quenched. A defect's structure is a minimum from a search about one site. It needn't be the lowest there, nor its charge the stable one. The cell has one defect for about 100 O, and a uniform background cancels any charge. Its O are matched to the perfect film's by the least movement, which also names any vacant site, and a distance from the defect is from the nearest of that site and its H. r²SCAN and LAK are meta-GGAs, and HSE06 is a screened hybrid. A hyperfine coupling, as ESR or ENDOR sees it, is between the cell's one unpaired electron and a nucleus, with the atoms at rest, scalar relativity and no spin–orbit coupling. It has an isotropic (Fermi contact) part and a dipolar one, and its principal values include both. The core's polarisation is included for O, and left out for the metals. The nuclear g-factors are 5.586 for ¹H, −0.758 for ¹⁷O, 1.231 for ¹¹⁵In, 1.344 for ⁶⁹Ga and 0.350 for ⁶⁷Zn, from PySCF's table. An atom's spin is that within its own sphere, so the atoms' spins add up to less than one, and H's small sphere holds only about 37% of a neutral H atom's. The spread is the share of the atoms over which the spin lies, by the participation ratio of their spins' sizes. The pattern's standard deviation is that in field of all the ESR lines together, resolved splittings included, from the couplings of all the cell's In, Ga and H, taken as those isotopes, over all directions, at a g of 2 and in a much greater field. It isn't one line's width, and where one nucleus gives most of it, ESR may see separate lines. In, Ga and Zn count as bonded to O within 2.65, 2.35 and 2.5 Å, and to H within 2.45, 2.2 and 2.25, and H to O within 1.3.", "film's_making": "The film is modelled by 6 cubic, periodic and stoichiometric cells of 156 atoms, with no surface and no hydrogen of their own. A learned potential cooled each from a melt, at 10 K/ps from 1,900 to 700 K, at no pressure. 2 more of this film's cells were dropped for beginning to crystallise. r²SCAN relaxed the cells to zero pressure, though a cube keeps a shear stress of about 1 GPa, and aged them: it put a vacancy (neutral, and +2) or a proton at each O, or a hydride beside each metal atom, relaxed, undid that and relaxed again, and kept any form that was over 0.04 eV lower with no O–O or metal–metal bond. A wider search can still find lower ones. A sputtered or ALD film isn't made so, and its structure may differ.", "known_errors": "Such a form is almost never the stable one, and many sites have none. Of about 2,100, 99% lay over the mean of the two neighbouring charges in HSE06, and a neutral H atom by 1.7 to 3.2 eV. In eight small radicals in r²SCAN, each element's largest principal values were on average within 3% of those of PySCF with all electrons. In another, whose spin lies in a p orbital of O, r²SCAN's isotropic part there was 50% too large, and HSE06's 4%. At a Zn with spin in its d shell, the core's term that is left out can exceed the isotropic coupling. In six defects' cells in r²SCAN, four k-points moved the largest isotropic coupling by at most 3%, though in three the gap closed, so a larger cell, which wasn't tried, might not hold the electron so. LAK's and HSE06's values are at r²SCAN's structure, and would differ at their own. No second code has repeated a film.", "lab_check": "Against the largest principal values at ten nuclei, of interstitial Zn in ZnSe, H in CaF₂, muonium in MgO and the radicals ZnH, GaO and InO, HSE06's median miss was 5%, with eight within 30%, which passes our bars of 15% and three quarters. r²SCAN's was 5%, and LAK's 6%. But the only Ga and In among them, in GaO and InO, were 46 and 68% too small in HSE06, 30 and 44% in r²SCAN, and 10 and 12% in LAK. We found no measured coupling of a vacancy, or in a film.", "series": "Hyperfine couplings: oxygen vacancies in amorphous In–Ga–Zn oxide (In:Ga:Zn = 1:1:4)", "cell": {"name": "cell 2, site 146", "atoms_with_no_defect": "In12 Ga12 Zn48 O84", "side_Å": 12.43, "film's_density_g/cm³": 5.7}, "charge": "+1", "metals_about_the_vacant_site_in_the_perfect_film": "InGaZn", "atoms_within_4_Å_of_the_defect_or_described_below,_by_their_numbers_in_this_cell,_xyz_in_Å": "the vacant site: 0.00 0.00 0.00; Ga 20: -0.22 0.83 1.51; In 5: 1.61 -1.25 -0.63; O 122: 0.99 0.12 -2.19; Zn 33: 0.33 1.80 -1.60; O 128: 1.29 0.33 2.40; O 127: -2.04 0.37 1.80; O 130: -1.66 1.73 -1.36; O 123: 1.32 -2.26 1.30; O 136: -0.81 2.59 1.41; O 141: 1.41 2.93 -0.35; O 117: 3.27 0.07 -0.35; O 109: -1.56 -2.97 0.59; In 9: -2.45 -1.68 1.89; In 10: -2.84 2.02 0.57; O 115: 1.00 -2.81 -1.94; Zn 24: 3.02 1.90 0.19; Zn 54: 0.95 -1.55 3.10; In 11: -2.36 0.48 -2.95; Zn 49: -0.79 -2.85 -2.45; O 72: -1.01 -1.70 3.40; Ga 16: 0.18 3.92 0.68; Ga 13: 1.83 0.90 4.12; Ga 18: 0.93 0.22 -4.06", "about_this_form": ["In r²SCAN this form's highest filled level lies over the conduction edge or within 0.6 eV of it, so in a larger cell the band may take its electrons.", "The perfect film here is a lower form of the cell, to which the search for this defect led."], "electrons": "one more than O²⁻, OH⁻, H⁻ and H₂ need", "spin's_spread": {"r²SCAN": 0.055, "LAK": 0.053, "HSE06": 0.046}, "atom_with_the_most_spin_in_its_sphere": {"r²SCAN": "Ga 20", "LAK": "Ga 20", "HSE06": "Ga 20"}, "nuclei,_which_are_any_H_and_the_atoms_with_the_most_spin_or_contact_density": [{"nucleus": "⁶⁹Ga of atom 20", "neighbours": "O at 1.82, 1.86 and 1.90 Å; nearest metal In at 3.02 Å", "from_the_defect_Å": 1.74, "in_the_perfect_film": "O at 1.81, 1.82, 1.87 and 1.92 Å; nearest metal In at 3.03 Å", "moved_from_there_Å": 0.09, "spin_in_s,_p_and_d": {"r²SCAN": "0.086 0.080 0.013", "LAK": "0.089 0.080 0.013", "HSE06": "0.089 0.083 0.016"}, "isotropic_coupling_MHz": {"r²SCAN": 1690, "LAK": 1767, "HSE06": 1721}, "principal_values_MHz": {"r²SCAN": [1633, 1640, 1797], "LAK": [1705, 1711, 1885], "HSE06": [1662, 1668, 1833]}}, {"nucleus": "¹⁷O of atom 128", "neighbours_(and_how_many_O_each_metal_has)": "Ga at 1.82 Å (3 O), Ga at 1.89 Å (4 O), Zn at 2.03 Å (5 O)", "from_the_defect_Å": 2.74, "in_the_perfect_film": "Ga at 1.82 Å (4 O), Ga at 1.87 Å (4 O), Zn at 2.02 Å (5 O)", "moved_from_there_Å": 0.11, "spin_in_s,_p_and_d": {"r²SCAN": "0.010 0.053 0.000", "LAK": "0.010 0.058 0.000", "HSE06": "0.011 0.051 0.000"}, "isotropic_coupling_MHz": {"r²SCAN": -94, "LAK": -97, "HSE06": -98}, "principal_values_MHz": {"r²SCAN": [-84, -84, -116], "LAK": [-86, -86, -118], "HSE06": [-87, -88, -120]}}, {"nucleus": "¹⁷O of atom 127", "neighbours_(and_how_many_O_each_metal_has)": "Ga at 1.90 Å (3 O), In at 2.10 Å (4 O), In at 2.20 Å (6 O), Zn at 2.24 Å (4 O)", "from_the_defect_Å": 2.75, "in_the_perfect_film": "Ga at 1.92 Å (4 O), In at 2.09 Å (4 O), Zn at 2.11 Å (4 O), In at 2.21 Å (6 O)", "moved_from_there_Å": 0.14, "spin_in_s,_p_and_d": {"r²SCAN": "0.006 0.037 0.000", "LAK": "0.006 0.043 0.000", "HSE06": "0.006 0.035 0.000"}, "isotropic_coupling_MHz": {"r²SCAN": -53.7, "LAK": -53.8, "HSE06": -55.1}, "principal_values_MHz": {"r²SCAN": [-46.0, -46.3, -68.8], "LAK": [-45.6, -46.0, -69.8], "HSE06": [-47.3, -47.7, -70.2]}}, {"nucleus": "¹¹⁵In of atom 5", "neighbours": "O at 2.12, 2.15, 2.17, 2.20 and 2.25 Å; nearest metal Ga at 3.00 Å", "from_the_defect_Å": 2.13, "in_the_perfect_film": "O at 2.08, 2.13, 2.17, 2.26, 2.28 and 2.29 Å; nearest metal Ga at 3.04 Å", "moved_from_there_Å": 0.06, "spin_in_s,_p_and_d": {"r²SCAN": "0.021 0.016 0.005", "LAK": "0.019 0.015 0.005", "HSE06": "0.023 0.017 0.005"}, "isotropic_coupling_MHz": {"r²SCAN": 622, "LAK": 512, "HSE06": 651}, "principal_values_MHz": {"r²SCAN": [602, 602, 662], "LAK": [491, 491, 555], "HSE06": [628, 629, 695]}}, {"nucleus": "⁶⁹Ga of atom 13", "neighbours": "O at 1.81, 1.82, 1.84 and 1.89 Å; nearest metal Zn at 2.79 Å", "from_the_defect_Å": 4.6, "in_the_perfect_film": "O at 1.81, 1.82, 1.85 and 1.87 Å; nearest metal Zn at 2.78 Å", "moved_from_there_Å": 0.07, "spin_in_s,_p_and_d": {"r²SCAN": "0.005 0.006 0.002", "LAK": "0.005 0.006 0.002", "HSE06": "0.004 0.006 0.002"}, "isotropic_coupling_MHz": {"r²SCAN": 90, "LAK": 84, "HSE06": 82}, "principal_values_MHz": {"r²SCAN": [85, 85, 100], "LAK": [78, 79, 95], "HSE06": [77, 77, 92]}}, {"nucleus": "⁶⁹Ga of atom 18", "neighbours": "O at 1.82, 1.84, 1.87 and 1.93 Å; nearest metal Zn at 2.98 Å", "from_the_defect_Å": 4.17, "in_the_perfect_film": "O at 1.83, 1.84, 1.85 and 1.94 Å; nearest metal Zn at 3.08 Å", "moved_from_there_Å": 0.12, "spin_in_s,_p_and_d": {"r²SCAN": "0.003 0.003 0.001", "LAK": "0.003 0.003 0.001", "HSE06": "0.003 0.003 0.001"}, "isotropic_coupling_MHz": {"r²SCAN": 62.2, "LAK": 56.3, "HSE06": 58.9}, "principal_values_MHz": {"r²SCAN": [59.7, 59.8, 67.0], "LAK": [53.5, 53.7, 61.7], "HSE06": [56.4, 56.5, 63.9]}}], "ESR_pattern's_standard_deviation_mT": {"whole": {"r²SCAN": 93.3, "LAK": 88.3, "HSE06": 96.2}, "without_the_nucleus_that_adds_most": {"r²SCAN": 64.4, "LAK": 53.0, "HSE06": 67.2}}, "run_times": ["r²SCAN single point with spin, and hyperfine couplings, in VASP (155 atoms): 1,183 s on 16 vCPUs (AMD EPYC).", "LAK single point with spin, and hyperfine couplings, in VASP (155 atoms): 1,776 s on 16 vCPUs (AMD EPYC).", "HSE06 single point with spin, and hyperfine couplings, in VASP (155 atoms): 2,977 s on 32 vCPUs (AMD EPYC)."]}